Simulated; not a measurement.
{"formula": "Cs2RbAgBr5", "space_group": "Cmc2_1", "property": "orbital make-up of the electronic states", "method": {"name": "r²SCAN+rVV10, with Löwdin's projections of the states", "program": "our DFT code", "known_error": "In our tests on 61 crystals, our DFT code and VASP agreed within 0.05 eV on a centre and 1 point on a share nine times in ten, but another choice of orbitals often changes a share by 10 to 60% of itself, and typically moves a centre by 0.1 eV, or by 0.3 for an early metal's d and 0.7 for a metal's p."}, "notes": ["Our DFT code projects the states on free atoms' orbitals, made orthogonal by Löwdin's method, and our own script averages over energy, so counts and shares are approximate.", "A shell's centre is the mean energy of the middle 80% of its filled states, over all its element's atoms, and its marks are the means around their 10% and 90% points. Its count includes its share of the bonds, so a formally empty shell has one too.", "Energies are from the Fermi level, and states are counted down to −12 eV, or −17 for Cs 5p, Rb 4p and Br 4p. A shell may have gaps between its marks, so its centre is a mean and needn't be a level. Weight in a distant band can pull a mark far out, and the centre too.", "Densities of states are of both spins, and are converged to about 5%, except beside narrow peaks and in dips. Those at the Fermi level are averaged over about 0.1 eV, so beside a steep edge they take in its tail.", "The empty d shells of Cs and Rb aren't projected on, though those of Ca, Sr and Ba are. So the other atoms' figures take in part of that weight, and can read up to about a fifth higher than they would beside one of those three.", "The rest of the states lies in shells that aren't named, such as most elements' outer s, or in no orbital, as between the atoms. Most metals' empty p shells aren't projected on, so their neighbours' counts and shares take in part of that weight.", "These states are calculated without spin–orbit coupling, which would split Br 4p, Cs 5p and Rb 4p."], "caution": "The crystal's structure or ground state is in some doubt; see the notes after the results.", "structure": {"cell": {"a": 5.163, "b": 19.662, "c": 12.939}, "sites": [["Cs", "4a", 0, 0.0786, 0], ["Cs", "4a", 0, 0.1957, 0.3448], ["Rb", "4a", 0, 0.141, 0.6288], ["Ag", "4a", 0, 0.5115, 0.272], ["Br", "4a", 0, -0.0128, 0.7593], ["Br", "4a", 0, 0.2546, 0.0434], ["Br", "4a", 0, 0.3808, 0.3072], ["Br", "4a", 0, 0.3716, 0.683], ["Br", "4a", 0, 0.4458, 0.9889]], "relaxed_in": "r²SCAN+rVV10", "starting_structure": "a calculated one from the Alexandria database"}, "values": {"filled_shells": {"Cs 5p": {"electrons_per_atom": 6.0, "centre_eV": -7.04, "lower_mark_eV": -7.4, "upper_mark_eV": -6.6}, "Rb 4p": {"electrons_per_atom": 6.0, "centre_eV": -9.78, "lower_mark_eV": -9.9, "upper_mark_eV": -9.7}, "Ag 4d": {"electrons_per_atom": 9.6, "centre_eV": -3.53, "lower_mark_eV": -4.6, "upper_mark_eV": -1.5}, "Br 4p": {"electrons_per_atom": 5.6, "centre_eV": -1.42, "lower_mark_eV": -3.6, "upper_mark_eV": -0.4}}, "states_at_the_fermi_level_per_eV_per_atom": 0.25, "mean_states_per_eV_per_atom_in_ranges_from_the_fermi_level": {"−1.5 to 0 eV": 1.28, "−0.3 to 0 eV": 0.82, "0 to 0.3 eV": 0.13, "0 to 1.5 eV": 0.074}, "shares_at_the_fermi_level_percent": {"Br 4p": 85, "Ag 4d": 13, "the rest": 2}, "states_at_the_fermi_level_per_eV_per_atom_of_its_element": {"Ag 4d": 0.28, "Br 4p": 0.38}}, "ground_state": {"method": "r²SCAN+rVV10", "program": "our DFT code", "energy_above_hull_meV_per_atom": 63, "magnetic_order": "none"}, "notes_on_the_results": {"notes": ["Within 1.5 eV of the Fermi level the density of states, per eV and atom and averaged over about 0.1 eV, is highest (2.14) at −0.70 eV. It stays above half of that from −1.83 to −0.58 eV, which reaches beyond those 1.5 eV. Within 1.5 eV of the Fermi level it is lowest (0.000) at the upper end of that range.", "The remaining notes are on the crystal's structure and ground state.", "The crystal's relaxation moved far from the starting structure.", "By the formula's charges, there are holes on its Ag or its anions, which r²SCAN+rVV10 may spread too far. So the real crystal may have moments or a gap, as most other salts with such holes do in our calculations."]}, "run_times": {"this_property": ["Our DFT code, r²SCAN+rVV10 single point with density of states (18 atoms, 147 k-points, 845-point k-mesh for the density of states): 3.5 min on 16 vCPUs (Intel Xeon)."]}}